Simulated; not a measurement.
{"what": "Modifying a surface, as before an etch: 2 N replaced by 3 O, on bare β-Si₃N₄(10-10)", "coverage": "3 exchanges in the cell, which is 2.3 per nm², or 1/2 for each (1×1) cell of the unreconstructed face", "series": "The coverage changes, through 1, 2, 3, 4, 6 and 8 in the cell.", "method": "Plane-wave PAW DFT in our DFT code, with a smooth cutoff centred on 570 eV, a Γ-centred 2×2 mesh, a dipole correction, and Gaussian smearing of 0.02 eV, extrapolated to zero. Slabs and gases were relaxed in r²SCAN+rVV10. RPBE, rev-vdW-DF2 and HSE06 are single points on the r²SCAN+rVV10 structures and lattice, and of those only rev-vdW-DF2 has dispersion. The cell keeps the untreated lattice, so a modified layer can be strained. Energies have no zero-point, thermal or spin–orbit terms, and none is a barrier. Each slab's energy had a search for lower electronic states, spin-polarised ones included (a lighter one in HSE06). Each gas is the lowest of a few shapes, in each functional's own lowest spin, which needn't be the measured ground state.", "starting_surface": "H₁₂N₄₈Si₃₆, over 132.4 Å². The slab was cut from the bulk crystal, with six planes of Si. Its lowest layers are held at the bulk's places, and their cut bonds are capped with H. Its top was annealed with the learned potential PET-MAD-S 1.6, and r²SCAN+rVV10 then chose among several forms. This is the cleaved face, on which half of the threefold Si atoms have sunk towards a fourth N. It has states in the gap.", "search": "Basin hopping with short anneals, on the learned potentials PET-MAD-XS and PET-MAD-S (1.6), which have no spin, tried 13,415 structures, with the added atoms on the surface, in its bonds and beneath it. From the lowest, 200 more were tried on another learned potential. The lowest structures at a lower coverage (repeated at other sites) were also tried here, first on a learned potential. The surface's own atoms could move, but none was added or lost beyond the exchange, which fixes only the net composition. A structure didn't count if a molecule had come off, if two like added atoms had bonded, if one lay among the held atoms, or if it stood over 6 Å above the starting top. DFT calculated 17 of them and relaxed 1, with PET-MAD-S choosing the optimiser's steps. The lowest in this cell needn't be the real surface's form, nor one that it can reach.", "known_errors": "This surface's values haven't been checked against measurements. On elemental metals, r²SCAN+rVV10 overbound 14 measured adatoms by a mean 12% of their bonds (0.41 eV), and RPBE erred by 5%. Against nine measured enthalpies of reactions among main-group gases, the bare electronic energies were off by a mean 2% (0.16 eV) in r²SCAN+rVV10, 8% in RPBE, 5% in rev-vdW-DF2 and 2% in HSE06. Against four of tungsten's fluorides, which also lack spin–orbit coupling, r²SCAN+rVV10 overbound by a mean 7% (0.9 eV). Removal energies haven't been checked against measurements, and aren't etch rates. They can jump by several eV between coverages, with how well the hole heals. Of about 1,600 whose remaining atoms another calculation also reached, a fifth were over 10% lower with the rest in its lowest known form. RPBE's removal energies can be far below the others'. In one test each on Si, TiN and HfO₂, relaxing the slabs in RPBE at its own volume raised them by 1, 5 and 19% (up to 0.65 eV), which closed under a fifth of that difference. A second search, twice as hard and from another seed, ended over 0.05 eV a cell above or below the first in 3 of 78 plain overlayers, and in 33 of 76 rebuilt layers. Those 33 differed by a median 3% of the mean reaction energy (0.04 eV), and four by over 10%. On the same structures and one k-point, VASP differed from our DFT code by a mean 0.7% in both 173 reaction energies (0.01 eV) and 100 removal energies (0.03 eV). Lower structures can still have been missed. A rebuilt layer's shift of levels depends on the structure that its search ended in, which all the methods share. In 76 such layers a second search moved it by a mean 22% (0.24 eV) in r²SCAN+rVV10, and by up to 2 eV, with a change of sign. It moved 78 plain overlayers' shifts by a mean 4%, and seven of those by 0.05 to 0.5 eV.", "lowest_structure_in_r²SCAN+rVV10": "Back bonds broken in the cell, besides those of the atoms that were exchanged: 3. Added atoms that lie beneath a neighbour: 0.", "reaction_energies_eV (negative is downhill)": [{"reaction": "2 N(surface) + 3 H₂O(g) → 3 O(surface) + 2 NH₃(g)", "mean_from_the_starting_surface": {"r²SCAN+rVV10": -7.18, "RPBE": -6.55, "rev-vdW-DF2": -6.78, "HSE06": -6.94}, "methods_on_its_sign": "they agree", "mean_from_2_to_3_in_the_cell": {"r²SCAN+rVV10": -6.75, "RPBE": -6.22, "rev-vdW-DF2": -6.43, "HSE06": -6.53}}, {"reaction": "2 N(surface) + 3/2 O₂(g) → 3 O(surface) + N₂(g)", "mean_from_the_starting_surface": {"r²SCAN+rVV10": -12.64, "RPBE": -12.03, "rev-vdW-DF2": -12.37, "HSE06": -12.57}, "methods_on_its_sign": "they agree"}], "the_modified_layer": {"about": "All in r²SCAN+rVV10, as means over each group. For the surface's own atoms, two numbers are the values before and after the modification. Bonds are judged by distance. A back bond joins two of the starting surface's atoms, other than H and terminal groups, and counts as broken once it's 25% longer or another atom has gone into it. ICOHP (more negative for a stronger covalent bond, and not a bond energy) and the bond order ICOBI come from our DFT code's own, still provisional projection, and compare only between bonds of the same elements. Bader's charges are left out where their basins are in doubt. Löwdin's depend on the projection, and show only trends.", "added_atoms": [{"atoms": "9 O, bonded to 2 Si", "height_over_those_Å": 0.88, "Bader_charge_e": -1.66, "Löwdin_charge_e": -0.8, "O–Si": {"length_Å": 1.671, "range_Å": [1.64, 1.73], "ICOHP_eV": -8.27, "ICOBI": 0.73}}], "lowest_and_highest_added_atom_over_the_starting_top_Å": [-0.2, 1.55], "mean_distance_to_the_nearest_like_added_atom_Å": {"O": 3.32}, "the_surface's_atoms": [{"atoms": "18 Si, bonded to 1 O of the added atoms", "rise_Å": 0.2, "Bader_charge_e": [3.16, 3.21], "change_of_Löwdin_charge_e": 0.09, "back_bonds_an_atom": {"before": 3.8, "kept": 3.0, "broken": 0.2, "lost_in_the_exchange": 0.7}, "kept_back_bonds": {"to": "N", "length_Å": [1.747, 1.749], "ICOHP_eV": [-7.81, -8.01], "ICOBI": [0.766, 0.796]}}], "broken_back_bonds_in_the_cell": 3}, "levels_eV": {"about": "The edges are the highest filled and lowest empty levels on the mesh, from the vacuum over the top face. The whole slab's are often states of its untreated back, so the upper half's take only levels with a third or more of their weight above about the starting slab's middle, and can jump by 1 eV or more as a level crosses that share. They are a thin slab's, which may be surface states, and aren't the bulk's ionisation energy or electron affinity.", "edges": {"r²SCAN+rVV10": {"before": {"whole_slab": [-5.14, -3.24], "upper_half": [-5.14, -3.24]}, "after": {"whole_slab": [-6.76, -3.17], "upper_half": [-6.96, -3.17]}}, "HSE06": {"before": {"whole_slab": [-5.7, -2.94], "upper_half": [-5.7, -2.94]}, "after": {"whole_slab": [-7.42, -2.91], "upper_half": [-7.65, -2.91]}}}, "rise_of_the_vacuum_level_over_the_held_atoms'_potential": {"r²SCAN+rVV10": -0.26, "RPBE": -0.2, "rev-vdW-DF2": -0.22, "HSE06": -0.27}}, "other_structures": {"others_that_r²SCAN+rVV10_relaxed_to_within_0.01_to_0.2_eV_a_cell": 0}, "structure": {"about": "Relaxed in r²SCAN+rVV10, in Cartesian Å, and without its 36 deepest atoms.", "cell": [[11.558, 0.0, 0.0], [-1.572, 11.451, 0.0], [0.0, 0.0, 26.0]], "added": ["O 8.75 2.29 9.93", "O 4.37 6.11 9.93", "O 0.00 9.93 9.93", "O 9.05 7.05 8.26", "O 4.68 10.87 8.26", "O 1.87 3.24 8.26", "O 6.88 8.98 8.18", "O -0.30 5.16 8.18", "O 4.08 1.34 8.18"], "others": ["Si 1.06 9.24 8.75", "Si 5.44 5.42 8.75", "Si 9.82 1.61 8.75", "Si 3.55 7.07 8.75", "Si -0.82 10.89 8.75", "Si 7.93 3.25 8.75", "N 2.83 8.75 8.52", "N 7.21 4.93 8.52", "N 0.02 1.12 8.52", "N 6.69 2.16 8.23", "N 8.89 0.24 8.23", "N 9.50 9.79 8.23", "N 2.32 5.97 8.23", "N 0.13 7.87 8.23", "N 4.51 4.06 8.23", "N 5.02 6.85 7.84", "N 0.65 10.66 7.84", "N 9.40 3.03 7.84", "Si 7.26 0.59 7.71", "Si 10.06 8.22 7.71", "Si 2.88 4.40 7.71", "Si 7.91 10.17 7.69", "Si 5.10 2.53 7.69", "Si 0.73 6.35 7.69", "Si 3.78 9.83 7.37", "Si 8.15 6.01 7.37", "Si 0.97 2.20 7.37", "Si 6.03 8.00 7.18", "Si 3.23 0.36 7.18", "Si 10.41 4.18 7.18", "N 4.89 8.98 6.35", "N 9.27 5.16 6.35", "N 2.09 1.34 6.35", "N 2.79 10.81 6.34", "N 7.16 7.00 6.34", "N -0.02 3.18 6.34", "N 7.25 0.59 5.97", "N 10.06 8.23 5.97", "N 2.87 4.41 5.97", "N 7.87 10.13 5.95", "N 5.06 2.50 5.95", "N 0.69 6.32 5.95", "Si 6.14 1.52 5.00", "Si 6.75 11.06 5.00", "Si 3.95 3.42 5.00", "Si 8.94 9.15 5.00", "Si -0.43 7.24 5.00", "Si 1.76 5.33 5.00", "Si 2.61 10.73 4.63", "Si 4.80 8.82 4.63", "Si 2.00 1.19 4.63", "Si 6.99 6.91 4.63", "Si 9.18 5.00 4.63", "Si -0.19 3.10 4.63"]}, "run_times": ["r²SCAN+rVV10 relaxation of the starting surface in our DFT code, with other functionals' single points (96 atoms): 328 s on 16 vCPUs (AMD EPYC).", "r²SCAN+rVV10 relaxations of a gas in our DFT code, with other functionals' single points, 4 runs (2 to 4 atoms): 56 to 800 s each on 8 vCPUs (AMD EPYC).", "relaxations with the treatment undone, on the learned potential PET-MAD-S (1.6): 167 s on 16 vCPUs (Intel Xeon).", "HSE06 single points in our DFT code, from r²SCAN+rVV10's states, 2 runs (96 to 99 atoms): 433 to 635 s each on 32 vCPUs (Intel Xeon).", "basin hopping on the learned potentials PET-MAD-XS and PET-MAD-S (1.6), 2 runs (99 atoms): 2,026 to 2,154 s each on 16 vCPUs (AMD EPYC, Intel Xeon).", "random changes to structures, with no calculation: 9 s on 4 vCPUs (AMD EPYC).", "relaxations with a learned potential, and not DFT, 3 runs (99 atoms): 1 to 18 s each on one shared H100.", "r²SCAN+rVV10 relaxations of a coverage's candidates in our DFT code, with other functionals' single points (99 atoms): 716 s on 16 vCPUs (AMD EPYC)."]}